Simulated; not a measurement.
{"formula": "C6H5N3O", "space_group": "P2_1/c", "property": "electric field gradients and quadrupole couplings", "method": {"name": "r²SCAN+rVV10", "program": "dft", "known_error": "In our tests on 74 crystals, 83 quadrupole couplings of various elements lay typically 10% from the measured ones, and within 25% four times in five, though small ones can be far off."}, "notes": ["The gradients are for atoms at rest. Vzz is the tensor's principal value of largest size. A coupling is the size of eQVzz/h, for the isotope's tabulated quadrupole moment Q (Stone, IAEA, INDC(NDS)-0833, 2021). A site's number counts its element's sites in the structure's order.", "Our tests had no ²H, and no ¹⁴N in a molecule. Where water or a CH₃, NH₃ or NH₄ group turns, a measured coupling is an average, and can be far smaller.", "The remaining notes are on the crystal's structure and ground state.", "In a crystal of molecules, the gap in r²SCAN+rVV10 was typically 35 to 45% narrower than by G₀W₀ in our tests."], "caution": "Some of these results are doubtful; see the notes after them.", "structure": {"cell": {"a": 4.761, "b": 19.764, "c": 6.814, "beta": 117.01}, "sites": [["C", "4e", 0.0141, 0.1168, 0.0663], ["C", "4e", 0.1103, 0.6912, 0.2318], ["C", "4e", 0.1157, 0.1429, 0.2802], ["C", "4e", 0.1934, 0.0678, 0.0212], ["C", "4e", 0.3393, 0.692, 0.449], ["C", "4e", 0.4531, 0.5765, 0.0883], ["H", "4e", 0.11, 0.7203, 0.0978], ["H", "4e", 0.2337, 0.5578, 0.9568], ["H", "4e", 0.3975, 0.639, 0.7376], ["H", "4e", 0.3902, 0.5149, 0.3095], ["H", "4e", 0.4478, 0.2219, 0.9734], ["O", "4e", 0.135, 0.0414, 0.8405], ["N", "4e", 0.2643, 0.6474, 0.5703], ["N", "4e", 0.3864, 0.1219, 0.4571], ["N", "4e", 0.4616, 0.05, 0.2094]], "relaxed_in": "r²SCAN+rVV10", "starting_structure": "a measured one from the Crystallography Open Database"}, "values": {"sites": {"C1": {"Vzz_1e21_V_per_m2": -1.69, "asymmetry": 0.89}, "C2": {"Vzz_1e21_V_per_m2": 1.2, "asymmetry": 0.4}, "C3": {"Vzz_1e21_V_per_m2": -1.9, "asymmetry": 0.87}, "C4": {"Vzz_1e21_V_per_m2": 2.57, "asymmetry": 0.93}, "C5": {"Vzz_1e21_V_per_m2": -2.53, "asymmetry": 0.16}, "C6": {"Vzz_1e21_V_per_m2": -3.32, "asymmetry": 0.67}, "H1": {"Vzz_1e21_V_per_m2": 2.99, "asymmetry": 0.07, "isotope": "2H", "quadrupole_coupling_size_MHz": 0.206, "highest_NQR_line_MHz": 0.159}, "H2": {"Vzz_1e21_V_per_m2": 2.52, "asymmetry": 0.11, "isotope": "2H", "quadrupole_coupling_size_MHz": 0.174, "highest_NQR_line_MHz": 0.135}, "H3": {"Vzz_1e21_V_per_m2": 2.55, "asymmetry": 0.2, "isotope": "2H", "quadrupole_coupling_size_MHz": 0.176, "highest_NQR_line_MHz": 0.141}, "H4": {"Vzz_1e21_V_per_m2": 2.43, "asymmetry": 0.22, "isotope": "2H", "quadrupole_coupling_size_MHz": 0.168, "highest_NQR_line_MHz": 0.135}, "H5": {"Vzz_1e21_V_per_m2": 2.91, "asymmetry": 0.09, "isotope": "2H", "quadrupole_coupling_size_MHz": 0.201, "highest_NQR_line_MHz": 0.155}, "O": {"Vzz_1e21_V_per_m2": -12.5, "asymmetry": 0.76, "isotope": "17O", "quadrupole_coupling_size_MHz": 7.73, "highest_NQR_line_MHz": 2.13}, "N1": {"Vzz_1e21_V_per_m2": -4.76, "asymmetry": 0.6, "Vzz_axis": "at 90° to the line to its nearest atom, an H", "isotope": "14N", "quadrupole_coupling_size_MHz": 2.35, "highest_NQR_line_MHz": 2.12}, "N2": {"Vzz_1e21_V_per_m2": -7.13, "asymmetry": 0.2, "Vzz_axis": "at 56° to its shortest bond (to C)", "isotope": "14N", "quadrupole_coupling_size_MHz": 3.53, "highest_NQR_line_MHz": 2.82}, "N3": {"Vzz_1e21_V_per_m2": -4.2, "asymmetry": 0.69, "Vzz_axis": "at 89° to the line to its nearest atom, an H", "isotope": "14N", "quadrupole_coupling_size_MHz": 2.08, "highest_NQR_line_MHz": 1.91}}}, "ground_state": {"method": "r²SCAN+rVV10", "program": "dft", "energy_above_hull_meV_per_atom": 166, "magnetic_order": "none"}, "notes_on_the_results": {"notes": ["By Löwdin's projections, N1's p orbital along the axis of Vzz holds 1.51 electrons, and the two across it 1.25 each on average; N2's p orbital along the axis of Vzz holds 1.56 electrons, and the two across it 1.19 each on average; N3's p orbital along the axis of Vzz holds 1.50 electrons, and the two across it 1.26 each on average. These counts move charge from anions to cations, so they compare only between sites with like neighbours, and to about 0.03 electron. In our tests such counts followed large changes of a gradient, but not always those of about 10%.", "Where the asymmetry is near 1, Vzz's sign and axis say little."]}, "run_times": {"this_property": ["r²SCAN+rVV10 single point with electric field gradients (60 atoms, 70 k-points): 27 s on 16 vCPUs (Intel Xeon).", "r²SCAN+rVV10 single point (60 atoms, 70 k-points): 43 s on 16 vCPUs (AMD EPYC).", "Together these used 19 vCPU-minutes."]}}